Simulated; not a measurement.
{"material": "amorphous Sb₄₆As₂₁Se₃₃", "nominal_atomic_percent": {"As": 21.0, "Sb": 46.0, "Se": 33.0}, "how_its_cells_were_made": "A learned potential (a NEP) cooled 6 melts of about 100 atoms (starting temperature 1200 K) at 0.7 to 2.1 K/ps, under 0.3 GPa, and another, PET-MAD, annealed them. VASP, in r²SCAN+rVV10 without spin, then relaxed each glass's atoms and volume at 0 K. The melts were cooled under a load, which was chosen to bring six trial glasses near their measured densities. So fast a quench leaves more disorder than a real glass has, and the composition may really crystallise or unmix.", "cell": "Number 5 of 6. One cell's values scatter about the glass's.", "atoms_in_the_cell": {"As": 21, "Sb": 45, "Se": 32}, "structure": {"method": "A learned potential's quench, last relaxed in r²SCAN+rVV10 by our DFT code.", "cubic_cell_side_angstrom": 14.29, "positions_angstrom": {"As": [[5.01, 3.69, 1.75], [3.74, 0.68, 1.03], [10.82, 3.86, 7.96], [5.56, 13.68, 11.04], [6.05, 2.83, 12.74], [7.54, 9.1, 0.65], [5.97, 1.74, 0.65], [5.04, 11.98, 0.21], [11.01, 4.7, 0.82], [7.16, 13.76, 12.9], [2.38, 2.35, 4.56], [13.21, 4.26, 1.83], [9.8, 1.6, 8.11], [3.8, 12.57, 12.43], [4.5, 1.62, 11.27], [6.22, 10.18, 13.17], [10.35, 7.6, 7.32], [6.44, 5.35, 0.6], [11.99, 13.3, 3.22], [12.97, 3.95, 9.06], [8.11, 11.59, 12.15]], "Sb": [[0.2, 6.33, 0.51], [6.24, 3.2, 4.04], [10.19, 6.91, 2.06], [14.24, 2.71, 7.06], [7.61, 2.49, 9.44], [4.59, 3.76, 7.92], [12.01, 6.48, 4.21], [10.9, 0.47, 10.25], [2.35, 2.89, 1.9], [6.54, 12.3, 7.8], [2.2, 6.69, 10.18], [10.81, 8.45, 12.57], [12.64, 2.49, 11.28], [1.85, 7.99, 5.39], [2.6, 0.74, 12.91], [13.46, 1.9, 0.53], [7.81, 8.35, 7.96], [8.07, 9.54, 4.12], [1.34, 13.03, 1.9], [14.11, 7.47, 8.64], [13.5, 11.24, 1.1], [10.68, 0.14, 5.37], [1.32, 11.14, 11.77], [4.82, 5.67, 12.7], [10.09, 11.22, 13.96], [8.42, 7.02, 13.47], [12.92, 13.09, 9.02], [2.61, 0.05, 7.27], [0.49, 5.22, 12.14], [9.04, 5.05, 9.63], [3.4, 10.49, 8.4], [5.5, 7.61, 1.74], [8.41, 1.7, 12.11], [11.46, 9.52, 8.85], [10.5, 4.37, 12.04], [11.92, 11.79, 11.83], [3.89, 4.55, 5.09], [11.39, 2.7, 4.17], [8.26, 12.82, 2.42], [9.83, 4.88, 5.33], [13.45, 11.63, 4.9], [5.95, 6.89, 5.56], [1.29, 9.66, 14.2], [9.62, 2.71, 1.92], [4.55, 0.88, 4.44]], "Se": [[3.85, 7.74, 14.05], [1.6, 12.41, 4.38], [10.0, 11.06, 3.26], [8.17, 14.25, 4.6], [13.68, 0.14, 6.82], [13.77, 13.21, 12.89], [13.65, 9.67, 3.24], [0.48, 6.07, 6.51], [13.81, 0.65, 2.92], [10.99, 1.07, 0.37], [10.96, 11.91, 7.76], [6.84, 4.97, 7.11], [2.51, 6.11, 3.47], [6.91, 6.97, 11.38], [3.91, 7.8, 7.08], [2.6, 13.0, 9.43], [11.03, 8.66, 5.28], [5.85, 10.48, 9.48], [8.28, 10.58, 6.6], [13.41, 9.53, 11.7], [6.31, 11.26, 3.14], [11.98, 6.35, 11.22], [4.52, 12.03, 6.27], [1.91, 2.27, 8.68], [5.16, 1.27, 7.08], [12.36, 7.9, 0.51], [8.07, 5.73, 3.43], [3.02, 9.04, 10.92], [2.51, 3.89, 13.26], [9.29, 9.12, 10.22], [0.54, 9.68, 7.51], [3.24, 10.83, 1.39]]}}, "density": {"method": "The volume that VASP's r²SCAN+rVV10 gave after the learned potential's quench.", "known_error": "It was about 4% under the measured density in 32 chalcogenide glasses and films.", "g_per_cm3": 5.45}, "thermal_conductivity": {"method": "Calculated by the harmonic theory of Allen and Feldman, in r²SCAN+rVV10 without spin, by our plane-wave PAW DFT code. That relaxed the cell's atoms again at its volume, to 0.003 eV/Å, and found its force constants by perturbation theory, at 300 eV and Γ. They were interpolated to 4×4×4 wavevectors. The long-ranged forces of the Born charges are left out in this cell, where the filled and empty levels at that k-point, which may be a defect's, lie within 0.5 eV, and the levels there are smeared by 0.05 eV. A mode's diffusivity sums its couplings to the others by the heat flux, and we gave that sum's delta function a Gaussian's standard deviation of 0.36 meV, which is four spacings of the lower half of the modes. The modes have Bose–Einstein statistics, and the structure is frozen at every temperature. Anharmonicity, the long free paths of sound waves, any electrons' heat and a film's interfaces are left out.", "known_error": "It usually reads low, and it failed its check on changes. For about 35 chalcogenide glasses and films at room temperature, it gave a median of about 0.75 of the measured value, and 0.6 to 1.15 for eight in ten. Most bulk selenides read about 0.7, as did Ge₂Sb₂Te₅, the best-measured film, while one laboratory's films and two Te-rich glasses mostly read high. It followed the changes among bulk Ge–Ga–Se glasses, but among like tellurides it did worse than assuming none. Other temperatures are unchecked, and many such glasses soften or crystallise below 600 K.", "at_300_k_w_per_m_k": 0.158, "along_x_y_and_z_at_300_k_w_per_m_k": [0.163, 0.164, 0.148], "by_temperature_w_per_m_k": {"100 K": 0.146, "150 K": 0.153, "200 K": 0.156, "250 K": 0.157, "300 K": 0.158, "400 K": 0.159, "500 K": 0.159, "600 K": 0.16}}, "notes_on_the_results": {"remarks": ["1 of the 6 melts showed Bragg peaks at first, and ended amorphous only when cooled again, faster."]}, "run_times": ["r²SCAN+rVV10 relaxation, perturbation theory and Allen–Feldman sums in our DFT code (98 atoms): 838 s on 16 vCPUs (AMD EPYC)."]}